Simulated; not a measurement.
{"material": "P6/mmm TaB₂(10-12) on P4₁2₁2 Ti₅Si₄(101)", "family": "joints between two conductors", "design": {"substrate": "Ti5Si4", "film": "TaB2", "fit": 1}, "method": "One abrupt interface between two stoichiometric slabs in vacuum, at 0 K, with the film strained to the substrate. Indices are on the axes of each space group's standard setting. Each crystal was relaxed beforehand in r²SCAN+rVV10 in VASP. The learned potential PET-MAD ranked its faces and endings, and with D3 chose the arrangement, and but for magnetic metals and some other magnets set the film's thinning and inner displacements and each slab's far face, which DFT holds as they are. r²SCAN+rVV10 in our DFT code (PAW, 480 eV, dipole correction) relaxed up to 6 Å on each side of the interface, and the same atoms of each slab alone, for up to three pairs of endings. The values are those of the pair with the highest work of separation less the cost of its two cuts, which is the potential's less what the bare slabs gain in DFT.", "check_against_measurements": {"summary": "The works were compared with published values for 30 pairs. The 6 pairs of solid elements, whose values rest on estimated surface energies, were 0.27 J/m² off (root mean square), but the 24 of a metal on a carbide, nitride or boride, mostly measured as liquid drops and then raised by 28% (the median by which the solid metals' calculated surface energies exceed their liquids' measured surface tensions), were 1.3 J/m² too high on average, and their differences hardly beat predicting none (1.15 against 1.26 J/m²). The work functions of 41 faces, nearly all of elements, were 0.31 eV off, and 0.11 eV too low on average. Works between other compounds, and the distance, are unchecked. About a fifth of the library was added after this comparison: most of its magnets, ordered alloys and semimetals, every crystal of over 24 atoms, and those with Pr, Nd or a noble gas.", "properties": {"work of separation": {"bar": "missed, with an error in a change of 1.18 J/m², against a bar of 0.45 and 1.44 for predicting no change", "least_change_taken_as_resolved": "1.45 J/m²"}, "contact potential": {"bar": "missed, with an error in a change of 0.41 eV, against a bar of 0.30 and 0.82 for predicting no change", "least_change_taken_as_resolved": "0.45 eV"}}}, "warnings": ["Only those faces of Ti₅Si₄ that have small cells were tried, so it may have one of lower energy.", "Nothing tests how far the two crystals would react in time, or whether this interface could be grown. Other faces, endings or oxygen contents can give very different values."], "substrate": {"formula": "Ti5Si4", "space_group": "P4_12_12", "lattice_lengths_A": [6.679, 6.679, 12.144], "face": "(101)", "cells_in_the_ending": 1, "outer_planes_before_relaxing": "TiSi, Si at 0.4 Å, Ti₂Si at 0.9 Å, Ti₄ at 1.4 Å (the cut goes through a plane of TiSi₄, and leaves it partly filled, with TiSi)", "on_the_relaxed_bare_face": "each element's outermost atom lies at a depth of 0.0 Å for Si and 0.7 Å for Ti", "bare_work_function_eV": 4.47}, "film": {"formula": "TaB2", "space_group": "P6/mmm", "lattice_lengths_A": [3.082, 3.082, 3.31], "face": "(10-12)", "cells_in_the_ending": 1, "outer_planes_before_relaxing": "Ta, B at 0.5 Å, B at 0.9 Å, Ta at 1.4 Å", "on_the_relaxed_bare_face": "each element's outermost atom lies at a depth of 0.0 Å for Ta and 0.3 Å for B", "note": "The lattice lengths are the unstrained crystal's, and the bare levels the strained film's.", "bare_work_function_eV": 4.02}, "fit": "5 cells of TaB₂(10-12) on 1 of Ti₅Si₄(101), with [4-2-2-3] along [010], in 92.6 Å² and 192 atoms; the film is strained by +0.3% and −4.7% in the plane and +0.8% along its normal", "values": {"work_of_separation_J_per_m2": 3.95, "shortest_distance_across_A": 2.0, "contact_potential_eV": -0.44}, "standard_errors": {"work_of_separation_J_per_m2": 0.08, "contact_potential_eV": 0.09}, "definitions": {"work_of_separation_J_per_m2": "The energy to part the interface into two relaxed slabs, with the film still strained.", "shortest_distance_across_A": "The shortest distance between an atom of the substrate and one of the film.", "contact_potential_eV": "The film's work function less the substrate's, on the bare faces that join.", "standard_errors": "Rough allowances for tied endings, a field in a slab, charge in r²SCAN's bands or a semimetal's gap on the k-mesh. They aren't statistical, and leave out the method's own error."}, "search": ["the learned potential PET-MAD, with D3's dispersion, relaxed 120 placings of 6 pairs of endings, and has a work of separation of 4.41 J/m² for this one", "Ti₅Si₄ ends, before relaxing and in one cell of its face, in TiSi, Si at 0.4 Å, Ti₂Si at 0.9 Å, Ti₄ at 1.4 Å (the cut goes through a plane of TiSi₄, and leaves it partly filled, with TiSi)", "TaB₂ ends, before relaxing and in one cell of its face, in Ta, B at 0.5 Å, B at 0.9 Å, Ta at 1.4 Å"], "other_endings": ["in the same DFT with Ti₅Si₄ ending in Si₂, TiSi at 0.4 Å, Ti₂Si at 0.9 Å, Ti₄ at 1.5 Å (the cut goes through a plane of Si₄, and leaves it partly filled, with Si₂), which ranks 0.10 J/m² behind: contact potential −0.62 eV and work of separation 3.80 J/m², with a bare work function of 4.64 eV for Ti₅Si₄ and B–Si nearest across (its joined cell's furthest atom, of Si, moved 0.91 Å)", "in the same DFT with Ti₅Si₄ ending in Si₃, TiSi at 0.5 Å, Ti₂Si at 1.0 Å, Ti₄ at 1.6 Å (the cut goes through a plane of Si₄, and leaves it partly filled, with Si₃), which ranks 0.14 J/m² behind: contact potential −0.74 eV and work of separation 3.81 J/m², with a bare work function of 4.76 eV for Ti₅Si₄ and B–Si nearest across (its joined cell's furthest atom, of Ti, moved 0.53 Å)", "another pair of endings ties with the first, in this ranking or in the potential's alone, so its values could have come first"], "bonding": "shortest distance across 2.00 Å (B–Si, the film's atom first); contacts within 1.17 times their covalent radii and 0.7 Å of both atoms' shortest: B–Si 1.1 per nm² at 2.00 Å, B–Ti 11.9 per nm² at 2.30–2.83 Å, Ta–Si 8.6 per nm² at 2.43–3.15 Å, Ta–Ti 14.0 per nm² at 2.56–3.48 Å", "structure": {"cell_A": [[6.679, 0.0, 0.0], [0.0, 13.859, 0.0], [0.0, 0.0, 35.84]], "symbols": "Si Si Si Ti Si Ti Ti Si Ti Ti Ti Ti Ti Ti Si Si Si Ti Si Si Ti Si Si Si Ti Ti Ti Ti Ti Ti Si Ti Ti Si Ti Si Si Si Si Ti Si Ti Ti Si Ti Ti Ti Ti Ti Ti Si Si Si Ti Si Si Ti Si Si Si Ti Ti Ti Ti Ti Ti Si Ti Ti Si Ti Si B B Ta B B Ta B B Ta B B Ta B B Ta B B Ta B B Ta B B Ta B B Ta B B Ta B B Ta B B Ta B B Ta B B Ta B B Ta B B Ta B B Ta B B Ta B B Ta B B Ta B B Ta B B Ta B B Ta B B Ta B B Ta B B Ta B B Ta B B Ta B B Ta B B Ta B B Ta B B Ta B B Ta B B Ta B B Ta B B Ta B B Ta B B Ta B B Ta B B Ta", "substrate_atoms": 72, "positions_from_the_learned_potential_A": [[5.6, 8.91, 6.59], [2.62, 7.83, 6.64], [1.11, 4.26, 6.59], [0.23, 6.63, 7.04], [4.55, 1.14, 7.13], [3.2, 5.47, 7.26], [5.66, 3.37, 7.67], [1.22, 11.91, 7.62], [0.99, 9.32, 7.88], [0.01, 0.19, 8.24], [2.39, 2.41, 7.85], [5.5, 11.18, 8.07], [4.35, 8.36, 8.64], [3.32, 13.19, 8.37], [2.99, 10.68, 8.71], [2.04, 7.15, 8.83], [5.26, 5.72, 8.81], [1.14, 4.79, 9.18], [3.62, 4.0, 9.33], [0.36, 2.38, 9.52], [4.5, 1.62, 9.73], [2.01, 0.7, 9.93], [5.27, 13.02, 10.01], [6.37, 9.64, 10.02], [0.01, 7.09, 10.31], [1.01, 11.9, 10.34], [2.19, 9.06, 10.59], [5.67, 4.03, 10.81], [3.32, 6.16, 10.88], [4.31, 10.86, 10.85], [4.73, 8.32, 11.25], [2.3, 3.0, 11.4], [6.65, 0.79, 11.47], [0.94, 5.16, 11.8], [3.36, 13.7, 11.96], [4.67, 2.13, 12.22], [5.73, 12.37, 12.3], [2.38, 11.1, 12.38], [1.32, 7.48, 12.44], [0.01, 9.77, 12.71], [4.26, 4.44, 12.78], [3.28, 8.82, 13.2], [5.61, 6.63, 13.25], [1.41, 1.25, 13.4], [0.96, 12.59, 13.85], [0.02, 3.43, 13.69], [2.35, 5.6, 13.82], [5.52, 0.51, 14.01], [4.35, 11.56, 14.34], [3.4, 2.49, 14.35], [3.06, 13.8, 14.69], [1.98, 10.44, 14.72], [5.27, 8.95, 14.72], [1.08, 8.04, 15.01], [3.61, 7.25, 15.18], [0.28, 5.59, 15.27], [4.57, 4.76, 15.26], [2.06, 3.94, 15.88], [5.57, 2.33, 15.71], [6.31, 12.98, 15.97], [6.59, 10.48, 16.13], [1.22, 1.25, 15.98], [2.07, 12.27, 16.76], [5.64, 7.26, 16.72], [3.21, 9.36, 16.82], [4.15, 0.32, 17.0], [4.51, 11.66, 17.04], [1.94, 6.43, 17.08], [6.66, 3.96, 17.31], [0.72, 8.72, 17.62], [3.93, 2.82, 17.42], [4.49, 5.23, 17.58], [2.76, 0.77, 29.25], [2.75, 2.5, 29.01], [4.71, 1.51, 28.39], [0.11, 0.44, 28.16], [0.15, 2.14, 27.68], [2.15, 1.1, 27.02], [4.21, 0.03, 26.59], [4.21, 1.77, 26.13], [6.24, 0.72, 25.68], [2.92, 2.44, 25.18], [2.94, 4.16, 24.72], [3.65, 0.34, 24.26], [5.68, 13.14, 23.78], [5.71, 0.99, 23.32], [2.39, 2.7, 22.85], [4.43, 1.65, 22.38], [4.45, 3.38, 21.93], [5.16, 13.42, 21.42], [1.82, 1.26, 20.96], [0.5, 0.23, 20.45], [3.88, 1.93, 20.1], [5.89, 0.93, 19.42], [5.87, 2.61, 19.02], [1.32, 1.59, 18.7], [1.43, 11.86, 29.25], [1.41, 13.59, 29.01], [3.38, 12.6, 28.39], [5.46, 11.52, 28.16], [5.5, 13.23, 27.68], [0.81, 12.19, 27.02], [2.87, 11.12, 26.59], [2.88, 12.86, 26.13], [4.91, 11.8, 25.68], [1.58, 13.53, 25.18], [1.61, 1.39, 24.72], [2.31, 11.43, 24.26], [4.34, 10.38, 23.77], [4.37, 12.09, 23.31], [1.06, 13.79, 22.82], [3.09, 12.75, 22.35], [3.11, 0.6, 21.91], [3.82, 10.67, 21.39], [0.5, 12.38, 20.9], [5.87, 11.34, 20.45], [2.55, 13.04, 20.0], [4.55, 12.0, 19.46], [4.59, 13.71, 19.17], [6.55, 12.72, 18.57], [0.09, 9.08, 29.25], [0.08, 10.82, 29.01], [2.04, 9.82, 28.39], [4.12, 8.75, 28.16], [4.16, 10.46, 27.68], [6.15, 9.42, 27.02], [1.54, 8.35, 26.59], [1.54, 10.09, 26.13], [3.57, 9.03, 25.68], [0.25, 10.76, 25.18], [0.27, 12.48, 24.72], [0.97, 8.65, 24.26], [3.01, 7.61, 23.78], [3.04, 9.33, 23.3], [6.41, 11.04, 22.82], [1.77, 10.0, 22.35], [1.79, 11.71, 21.87], [2.49, 7.91, 21.41], [5.87, 9.62, 20.98], [4.54, 8.61, 20.54], [1.24, 10.29, 19.98], [3.25, 9.29, 19.44], [3.24, 10.98, 18.82], [5.34, 9.88, 18.72], [5.44, 6.31, 29.25], [5.42, 8.05, 29.01], [0.71, 7.05, 28.39], [2.78, 5.98, 28.16], [2.82, 7.69, 27.68], [4.82, 6.64, 27.02], [0.2, 5.58, 26.59], [0.21, 7.31, 26.13], [2.23, 6.26, 25.68], [5.59, 7.98, 25.18], [5.61, 9.71, 24.72], [6.32, 5.88, 24.26], [1.67, 4.82, 23.78], [1.71, 6.55, 23.31], [5.08, 8.28, 22.85], [0.43, 7.22, 22.38], [0.47, 8.95, 21.9], [1.12, 5.11, 21.43], [4.52, 6.83, 21.04], [3.18, 5.8, 20.59], [6.58, 7.52, 20.06], [1.88, 6.47, 19.54], [1.99, 8.16, 19.01], [3.97, 7.2, 18.89], [4.1, 3.54, 29.25], [4.08, 5.28, 29.01], [6.05, 4.28, 28.39], [1.45, 3.21, 28.16], [1.49, 4.92, 27.68], [3.48, 3.87, 27.02], [5.55, 2.81, 26.59], [5.55, 4.54, 26.13], [0.9, 3.49, 25.68], [4.26, 5.21, 25.18], [4.28, 6.94, 24.72], [4.98, 3.11, 24.26], [0.33, 2.05, 23.78], [0.37, 3.77, 23.32], [3.74, 5.49, 22.86], [5.76, 4.43, 22.38], [5.8, 6.16, 21.93], [6.47, 2.31, 21.43], [3.16, 4.04, 21.03], [1.82, 2.99, 20.54], [5.2, 4.71, 20.07], [0.5, 3.65, 19.54], [0.54, 5.44, 19.03], [2.52, 4.39, 18.86]], "relaxed_positions_A": [[5.6, 8.91, 6.59], [2.62, 7.83, 6.64], [1.11, 4.26, 6.59], [0.23, 6.63, 7.04], [4.55, 1.14, 7.13], [3.2, 5.47, 7.26], [5.66, 3.37, 7.67], [1.22, 11.91, 7.62], [0.99, 9.32, 7.88], [0.01, 0.19, 8.24], [2.39, 2.41, 7.85], [5.5, 11.18, 8.07], [4.35, 8.36, 8.64], [3.32, 13.19, 8.37], [2.99, 10.68, 8.71], [2.04, 7.15, 8.83], [5.26, 5.72, 8.81], [1.14, 4.79, 9.18], [3.62, 4.0, 9.33], [0.36, 2.38, 9.52], [4.5, 1.62, 9.73], [2.01, 0.7, 9.93], [5.27, 13.02, 10.01], [6.37, 9.64, 10.02], [0.01, 7.09, 10.31], [1.01, 11.9, 10.34], [2.19, 9.06, 10.59], [5.67, 4.03, 10.81], [3.32, 6.16, 10.88], [4.31, 10.86, 10.85], [4.73, 8.32, 11.25], [2.3, 3.0, 11.4], [6.65, 0.79, 11.47], [0.94, 5.16, 11.8], [3.36, 13.7, 11.96], [4.67, 2.13, 12.22], [5.73, 12.37, 12.3], [2.38, 11.12, 12.39], [1.31, 7.49, 12.44], [-0.01, 9.79, 12.7], [4.27, 4.44, 12.8], [3.28, 8.82, 13.21], [5.61, 6.63, 13.26], [1.43, 1.28, 13.38], [0.96, 12.61, 13.85], [0.03, 3.44, 13.71], [2.34, 5.62, 13.84], [5.54, 0.51, 14.01], [4.36, 11.56, 14.34], [3.42, 2.49, 14.36], [3.05, 13.8, 14.68], [1.97, 10.46, 14.71], [5.27, 8.95, 14.74], [1.09, 8.05, 15.03], [3.62, 7.25, 15.21], [0.27, 5.58, 15.28], [4.56, 4.76, 15.31], [2.05, 3.93, 15.84], [5.57, 2.31, 15.73], [6.3, 13.01, 16.0], [6.6, 10.49, 16.18], [1.24, 1.29, 15.97], [2.07, 12.3, 16.72], [5.65, 7.26, 16.75], [3.22, 9.36, 16.77], [4.04, 0.32, 17.03], [4.5, 11.64, 17.01], [1.92, 6.4, 17.1], [6.69, 3.92, 17.33], [0.72, 8.73, 17.65], [3.93, 2.84, 17.45], [4.56, 5.22, 17.65], [2.8, 0.74, 29.34], [2.79, 2.47, 29.1], [4.75, 1.48, 28.48], [0.15, 0.4, 28.25], [0.19, 2.11, 27.77], [2.19, 1.07, 27.11], [4.25, 0.0, 26.68], [4.25, 1.74, 26.22], [6.28, 0.68, 25.77], [2.96, 2.41, 25.27], [2.98, 4.13, 24.81], [3.68, 0.31, 24.35], [5.71, 13.11, 23.87], [5.73, 0.97, 23.39], [2.41, 2.68, 22.92], [4.44, 1.63, 22.46], [4.47, 3.36, 21.98], [5.16, 13.39, 21.51], [1.83, 1.24, 21.0], [0.51, 0.2, 20.51], [3.88, 1.91, 20.16], [5.88, 0.9, 19.46], [5.88, 2.58, 19.08], [1.32, 1.55, 18.72], [1.47, 11.82, 29.34], [1.45, 13.56, 29.1], [3.42, 12.56, 28.48], [5.49, 11.49, 28.25], [5.53, 13.2, 27.77], [0.85, 12.16, 27.11], [2.91, 11.09, 26.68], [2.92, 12.82, 26.22], [4.94, 11.77, 25.77], [1.62, 13.5, 25.27], [1.65, 1.36, 24.81], [2.35, 11.39, 24.35], [4.37, 10.34, 23.86], [4.4, 12.06, 23.38], [1.08, 13.77, 22.9], [3.1, 12.72, 22.43], [3.12, 0.58, 21.97], [3.83, 10.63, 21.49], [0.5, 12.35, 20.95], [5.87, 11.31, 20.51], [2.56, 13.0, 20.1], [4.54, 11.97, 19.55], [4.57, 13.68, 19.21], [6.52, 12.71, 18.61], [0.13, 9.05, 29.34], [0.11, 10.79, 29.1], [2.08, 9.79, 28.48], [4.16, 8.72, 28.25], [4.2, 10.43, 27.77], [6.19, 9.38, 27.11], [1.58, 8.32, 26.68], [1.58, 10.05, 26.22], [3.61, 9.0, 25.77], [0.29, 10.72, 25.27], [0.31, 12.45, 24.81], [1.01, 8.62, 24.35], [3.03, 7.58, 23.87], [3.06, 9.3, 23.39], [6.43, 11.01, 22.9], [1.77, 9.97, 22.43], [1.79, 11.68, 21.93], [2.49, 7.87, 21.52], [5.86, 9.6, 21.03], [4.53, 8.58, 20.59], [1.24, 10.26, 20.04], [3.24, 9.27, 19.49], [3.23, 10.97, 18.93], [5.3, 9.88, 18.77], [5.47, 6.28, 29.34], [5.46, 8.02, 29.1], [0.74, 7.02, 28.48], [2.82, 5.95, 28.25], [2.86, 7.66, 27.77], [4.86, 6.61, 27.11], [0.24, 5.55, 26.68], [0.25, 7.28, 26.22], [2.27, 6.23, 25.77], [5.63, 7.95, 25.27], [5.65, 9.68, 24.81], [6.36, 5.85, 24.35], [1.69, 4.79, 23.87], [1.72, 6.53, 23.4], [5.09, 8.23, 22.92], [0.44, 7.19, 22.46], [0.47, 8.92, 21.95], [1.13, 5.08, 21.53], [4.52, 6.81, 21.08], [3.17, 5.78, 20.63], [6.58, 7.49, 20.11], [1.87, 6.45, 19.6], [1.97, 8.15, 19.1], [3.94, 7.18, 18.93], [4.14, 3.51, 29.34], [4.12, 5.24, 29.1], [6.09, 4.25, 28.48], [1.49, 3.18, 28.25], [1.53, 4.88, 27.77], [3.52, 3.84, 27.11], [5.58, 2.77, 26.68], [5.59, 4.51, 26.22], [0.94, 3.46, 25.77], [4.29, 5.18, 25.27], [4.32, 6.9, 24.81], [5.02, 3.08, 24.35], [0.36, 2.02, 23.87], [0.38, 3.74, 23.4], [3.74, 5.47, 22.95], [5.77, 4.41, 22.47], [5.81, 6.14, 21.98], [6.48, 2.3, 21.51], [3.16, 4.02, 21.08], [1.83, 2.97, 20.58], [5.2, 4.7, 20.11], [0.51, 3.64, 19.58], [0.52, 5.42, 19.09], [2.52, 4.39, 18.92]], "largest_force_eV_per_A": 0.075}, "run_times": ["structure search with the learned potential PET-MAD and D3 (192 atoms): 506 s on 16 vCPUs (Intel Xeon).", "r²SCAN+rVV10 relaxation of a slab in our DFT code, 7 runs (72 to 192 atoms): 152 to 1,660 s each on 16 vCPUs (Intel Xeon).", "r²SCAN+rVV10 single point of a slab in our DFT code, 7 runs (72 to 192 atoms): 46 to 422 s each on 16 vCPUs (Intel Xeon)."]}